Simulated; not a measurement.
{"formula": "CrTiTe4", "space_group": "C2/m", "property": "plasma frequency and Fermi velocity", "method": {"name": "r²SCAN+rVV10", "program": "The DFT code and BoltzTraP2 26.3.1", "known_error": "In our tests on 28 metals, its plasma frequencies missed the measured ones by 13% in the median and were mostly too high, most of all in the magnets Fe and FeSn, at 1.7 and 2.6 times the measured."}, "notes": ["BoltzTraP2 interpolated the bands from 352 irreducible k-points. The sums over the Fermi surface are at 300 K, without spin–orbit coupling. The plasma frequency is Drude's, unscreened. All electrons are taken to have one mean free path λ, which isn't calculated. Correlations that make electrons heavier are left out.", "These are the figures of the magnetic order that is given, and can change much with that order.", "The remaining notes are on the crystal's structure and ground state.", "r²SCAN+rVV10 can give a metal moments that are too large, or that the real one lacks, and can choose the wrong order."], "caution": "The crystal's structure or ground state is in some doubt; see the notes after the results.", "structure": {"cell": {"a": 14.469, "b": 3.809, "c": 6.501, "beta": 116.09}, "sites": [["Cr", "2a", 0, 0, 0], ["Ti", "2d", 0, 0.5, 0.5], ["Te", "4i", 0.1283, 0, 0.457], ["Te", "4i", 0.3741, 0, 0.0374]], "relaxed_in": "r²SCAN+rVV10", "starting_structure": "a calculated one from the Alexandria database"}, "values": {"plasma_frequency_eV": 3.13, "rms_fermi_velocity_1e5_m_per_s": 5.36, "resistivity_times_mean_free_path_1e-16_ohm_m2": 28.6, "lowest_plasma_frequency_eV": 2.3, "highest_plasma_frequency_eV": 3.73, "resistivity_times_mean_free_path_along_best_axis_1e-16_ohm_m2": 20.0, "resistivity_times_mean_free_path_along_worst_axis_1e-16_ohm_m2": 52.9, "spin_polarisation_of_current_percent": 3}, "ground_state": {"method": "r²SCAN+rVV10", "program": "dft", "energy_above_hull_meV_per_atom": 14, "magnetic_order": "ferromagnetic", "kind_of_order_is_decided_in_this_method": false}, "notes_on_the_results": {"notes": ["The plasma frequency is 3.73 eV along b, 3.20 along c and 2.30 normal to the bc plane, with a root mean square of 3.13.", "The resistivity times λ is 20.0 × 10⁻¹⁶ Ω m² along b, 27.7 along c and 52.9 normal to the bc plane, with a harmonic mean of 28.6.", "The mean plasma frequency is 2.25 eV for the majority spin and 2.18 eV for the minority spin, which add in squares. In these sums the two spins have 0.24 and 0.11 states per eV and atom, with root-mean-square velocities of 4.69 and 6.53 × 10⁵ m/s. With one relaxation time, the current's spin polarisation is 3%, in favour of the majority spin.", "The remaining notes are on the crystal's structure and ground state.", "The magnetic order is undecided, since the lowest states are too close to rank with confidence."]}, "run_times": {"this_property": ["r²SCAN+rVV10 single point with band energies, 3 runs (6 atoms, 640 k-points, spin-polarised): from 26 s (bands at 121 k-points) to 34 s (bands at 320 k-points) on 16 vCPUs, summing to 86 s.", "BoltzTraP2, band interpolation and Boltzmann transport, 2 runs (6 atoms, 8 bands): 5 s (121 irreducible k-points) and 7 s (352 irreducible k-points) on 4 vCPUs (Intel Xeon).", "Together these used 24 vCPU-minutes."]}}